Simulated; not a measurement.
{"formula": "NiRu3As8", "space_group": "P2/m", "property": "Mössbauer parameters", "of": {"nucleus": "99Ru"}, "method": {"name": "r²SCAN", "program": "dft", "known_error": "In our tests its isomer shifts missed 11 measured ones by 0.06 mm/s on average, of a range of 1.9."}, "notes": ["The parameters are for atoms at rest. Velocities are for the γ ray of 89.4 keV. The coupling is eQVzz, for the excited level's tabulated quadrupole moment Q of +231 mb (Stone, IAEA, INDC(NDS)-0833, 2021). A site's number counts its element's sites in the structure's order.", "The isomer shift is against Ru metal, from the density at the nucleus by a straight line that is fitted to the measured shifts of 11 sites. Four of those are complex ions, which we calculated in salts of our own choice. We haven't compared this nucleus's calculated couplings with measured ones.", "Where the asymmetry is near 1, the signs and Vzz's axis say little."], "values": {"sites": {"Ru1": {"isomer_shift_mm_per_s": -0.41, "quadrupole_coupling_mm_per_s": 1.15, "Vzz_1e21_V_per_m2": 14.8, "asymmetry": 0.6, "Vzz_axis": "along b"}, "Ru2": {"isomer_shift_mm_per_s": -0.43, "quadrupole_coupling_mm_per_s": 1.07, "Vzz_1e21_V_per_m2": 13.9, "asymmetry": 0.82, "Vzz_axis": "along b"}}, "mean_isomer_shift_mm_per_s": -0.42}, "structure": {"cell": {"a": 5.366, "b": 3.047, "c": 12.258, "beta": 89.94}, "sites": [["Ni", "1a", 0, 0, 0], ["Ru", "1c", 0, 0, 0.5], ["Ru", "2n", 0.4977, 0.5, 0.2457], ["As", "2m", 0.1705, 0, 0.8194], ["As", "2m", 0.1727, 0, 0.3154], ["As", "2n", 0.318, 0.5, 0.063], ["As", "2n", 0.3282, 0.5, 0.5677]], "relaxed_in": "r²SCAN", "starting_structure": "a calculated one, made by putting other elements into a structure from the Materials Project or the Crystallography Open Database and relaxing it with the learned potential PET-OMat"}, "ground_state": {"method": "r²SCAN", "program": "dft", "energy_above_hull_meV_per_atom": 28, "magnetic_order": "none"}, "notes_on_the_results": {"notes": ["By Löwdin's projections, Ru1's d orbitals hold 7.42 electrons, and dxy + dx²−y² − (dxz + dyz)/2 − dz² is +0.20, with z along the axis of Vzz; Ru2's d orbitals hold 7.41 electrons, and dxy + dx²−y² − (dxz + dyz)/2 − dz² is +0.19, with z along the axis of Vzz. These counts move charge from anions to cations, so they compare only between sites with like neighbours, and to about 0.03 electron. A positive imbalance makes Vzz more positive, but uneven p orbitals, which aren't counted, often outweigh it."]}, "run_times": {"this_property": ["r²SCAN single point with electric field gradients, 2 runs (12 atoms): 17 s (432 k-points) and 31 s (936 k-points) on 16 vCPUs (AMD EPYC).", "r²SCAN single point (12 atoms, 432 k-points): 25 s on 16 vCPUs (AMD EPYC).", "Together these used 19 vCPU-minutes."]}}